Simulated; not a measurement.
{"what": "The passage of one Nb atom through monolayer h-BN with a 21.8° tilt boundary of pentagons and heptagons, with B–B bonds.", "series": ["Metals through monolayer h-BN with a 21.8° tilt boundary of pentagons and heptagons, with B–B bonds (the metal changes)", "Nb through openings in monolayer h-BN (the opening changes)"], "method": "Plane-wave PAW DFT in our DFT code, with a smooth cutoff about 510 eV, Gaussian smearing of 0.01 eV, a dipole correction and a search for lower electronic states at each minimum and top. Structures, and every value that names no other method, are from r²SCAN+rVV10 on Γ alone, at its own lattice constant. The values of HSE06+rVV10, rev-vdW-DF2, RPBE are single points at those structures, and not their own minima or saddles. HSE06's rVV10 has our DFT code's own fitted damping. RPBE has no dispersion. The periodic cell is neutral, with one guest, and the sheet free-standing, with no substrate, metal film or field. Energies are static, with no zero-point or thermal terms, and with collinear spin and no spin–orbit coupling.", "search": "The learned potential PET-MAD-S 1.6 proposed the structures: it dropped the atom on up to ten spots of each face (or of one, where they're alike) and put it at 16 random places in the sheet, all within 2.3 Å of the defect's middle, and relaxed 15 ways through, of which 2 had their minima relaxed in DFT. The minima and tops given here were then relaxed in r²SCAN+rVV10, with every atom free and the cell fixed, the tops by a climbing elastic band. The atom was also dropped into the widest channel in r²SCAN+rVV10 itself. The path is the lowest over all those hops, which may be joined through copies by symmetry. Hops that looked far lower than the highest weren't climbed. No path was tried on which the atom stays behind in place of one of the sheet's, so a lower route may exist.", "lab_check": "The barriers are unchecked, as we found no measured one for a metal's passage through a known opening. Against related measurements, mostly on supported sheets or bulk crystals, r²SCAN+rVV10 missed two of our marks. Taking a top under the free atom's energy plus 0.3 eV as passable, it gave 4 of 5 reported outcomes (3 of them inferred with DFT's help), but not the only one that was blocked, Au at bilayer silica. For K on graphene it gave a binding 46% (0.46 eV) stronger, and a height just over 7% lower, than those on graphite, against marks of 25% and 7%. It met our marks on 6 bond lengths in graphene's holes (1.2% off on average; 4 are EXAFS fits of N-doped carbon powders) and on adatoms' sites and magnetism (5 of 6 right, but not Co's site).", "known_errors": "The search can miss a lower path or minimum. A second one, with other random starts and twice the effort, moved 5 of 58 random cases' barriers by over 0.1 eV: one down by 0.4 eV (53%), and four up by 8 to 14%. Another learned potential led DFT to a barrier over 0.1 eV lower in 2 of 27 (by 4 to 5%), and to such a deeper minimum in 1 of 28 (by 7% of its binding). Cells about twice as large moved 10 barriers by 0.05 eV on average (1.5% of their mean, but 45% of the smallest), and their binding energies by up to 7%, though the cases that depend most on the k-mesh weren't among them. In 4 cases VASP, on the same structures, differed by up to 0.02 eV in the barrier (at most 8%) and up to 0.13 eV in the binding energy (29% of that one).", "definitions": "A minimum counts if the guest has pulled none of the sheet's atoms from its place and lies within 3.1 Å of the defect's axis, or else only where no other was found. A landing is the lowest such one that an atom dropped from that side relaxed into, which can lie within the sheet, or at which the proposed paths stopped at over 0.5 Å from the middle on that side, if the way from there has the same top. A barrier is the path's top over that landing, so it leaves out the energy to get away again afterwards. The binding energy is the free atom's and the empty sheet's, less that of the deepest minimum that counts, which needn't lie on the path. A height is over the sheet's middle plane, as that lies about the atom. The solid metal is bcc Nb.", "empty_sheet": {"cell": "B48N48", "unstrained_lattice_constant_A": 2.499, "faces_are_alike": false, "widest_straight_channel_radius_to_the_nuclei_A": 1.59, "buckling_A": 2.13, "cell_moment_muB": {"r²SCAN+rVV10": 0.0, "HSE06+rVV10": 0.0, "rev-vdW-DF2": 0.0, "RPBE": 0.0}, "highest_filled_and_lowest_empty_level_from_the_upper_vacuum_eV": {"r²SCAN+rVV10": [-5.38, -2.05], "HSE06+rVV10": [-5.95, -1.81]}, "about": "The cell holds two opposed boundaries, 9.7 Å apart, and its sides were relaxed before the guest came. The second has the other element's like bonds, and the levels can be its."}, "free_atom_moment_muB": {"r²SCAN+rVV10": 5.0, "HSE06+rVV10": 5.0, "rev-vdW-DF2": 5.0, "RPBE": 5.0}, "outcome": "In r²SCAN+rVV10 the cell's moment is 5 μB at the upper landing and 1 at the top, so the barrier assumes that the spin changes freely on the way.", "energies": {"barrier_from_above_eV": {"r²SCAN+rVV10": 2.78, "HSE06+rVV10": 2.77, "rev-vdW-DF2": 2.2, "RPBE": 2.36}, "barrier_from_below_eV": {"r²SCAN+rVV10": 2.69, "HSE06+rVV10": 2.8, "rev-vdW-DF2": 2.37, "RPBE": 2.26}, "binding_energy_eV": {"r²SCAN+rVV10": 1.46, "HSE06+rVV10": 1.41, "rev-vdW-DF2": 1.58, "RPBE": 1.02}, "top_over_the_free_atom_eV": {"r²SCAN+rVV10": 1.32, "HSE06+rVV10": 1.36, "rev-vdW-DF2": 0.62, "RPBE": 1.34}, "deepest_minimum_over_the_solid_metal_eV": {"r²SCAN+rVV10": 5.3}, "top_over_the_solid_metal_eV": {"r²SCAN+rVV10": 8.08}, "deepest_minimum_over_an_adatom_on_the_perfect_sheet_eV": {"r²SCAN+rVV10": -0.53, "HSE06+rVV10": -0.49, "rev-vdW-DF2": -0.55, "RPBE": -0.56}, "top_over_an_adatom_on_the_perfect_sheet_eV": {"r²SCAN+rVV10": 2.25, "HSE06+rVV10": 2.28, "rev-vdW-DF2": 1.65, "RPBE": 1.8}}, "agreement": {"barrier_from_above": "The 4 functionals span 0.58 eV (21% of r²SCAN+rVV10's value), and agree on the sign.", "binding_energy": "The 4 functionals span 0.56 eV (38% of r²SCAN+rVV10's value), and agree on the sign.", "top_over_the_free_atom": "The 4 functionals span 0.74 eV (56% of r²SCAN+rVV10's value), and agree on the sign."}, "rates": {"about": "log₁₀ of the passages a second of an atom at the upper landing, by Arrhenius's law with an assumed, and not calculated, attempt frequency of 10¹³ per second. It leaves out getting away on the far side, and the atom's leaving by easier ways.", "at_100_C": {"r²SCAN+rVV10": -24.5, "HSE06+rVV10": -24.4, "rev-vdW-DF2": -16.7, "RPBE": -18.9, "spread_in_decades": 7.8}, "at_400_C": {"r²SCAN+rVV10": -7.8, "HSE06+rVV10": -7.7, "rev-vdW-DF2": -3.5, "RPBE": -4.7, "spread_in_decades": 4.3}}, "landing_from_above": {"height_A": 2.09, "nearest_neighbours_A": {"N": [2.33], "B": [2.63, 2.63]}, "guest_hirshfeld_moment_muB": 3.91, "guest_bader_charge_e": 0.45, "largest_move_of_a_sheet_atom_A": 0.07, "cell_moment_muB": {"r²SCAN+rVV10": 5.0, "HSE06+rVV10": 5.0, "rev-vdW-DF2": 5.0, "RPBE": 5.0}, "highest_filled_and_lowest_empty_level_from_the_upper_vacuum_eV": {"r²SCAN+rVV10": [-3.71, -2.49], "HSE06+rVV10": [-3.92, -2.3]}}, "landing_from_below": {"height_A": -1.78, "nearest_neighbours_A": {"N": [2.3, 2.3], "B": [2.35, 2.35, 2.39]}, "guest_hirshfeld_moment_muB": 2.63, "guest_bader_charge_e": 0.7, "largest_move_of_a_sheet_atom_A": 0.13, "cell_moment_muB": {"r²SCAN+rVV10": 3.0, "HSE06+rVV10": 3.0, "rev-vdW-DF2": 3.0, "RPBE": 3.0}, "highest_filled_and_lowest_empty_level_from_the_upper_vacuum_eV": {"r²SCAN+rVV10": [-3.99, -3.06], "HSE06+rVV10": [-4.31, -2.84]}}, "top_of_the_path": {"height_A": 0.21, "nearest_neighbours_A": {"N": [1.97, 2.21, 2.34], "B": [2.04, 2.12, 2.15, 2.39]}, "guest_hirshfeld_moment_muB": 0.82, "guest_bader_charge_e": 1.38, "sheet_bonds_opened": ["B–N from 1.52 to 3.54 Å"], "largest_move_of_a_sheet_atom_A": 1.8, "cell_moment_muB": {"r²SCAN+rVV10": 1.0, "HSE06+rVV10": 1.0, "rev-vdW-DF2": 1.0, "RPBE": 1.0}, "highest_filled_and_lowest_empty_level_from_the_upper_vacuum_eV": {"r²SCAN+rVV10": [-3.86, -3.02], "HSE06+rVV10": [-4.27, -2.78]}, "energy_of_bending_the_sheet_alone_eV": 7.5}, "path": {"about": "From above to below, in r²SCAN+rVV10. Energies count from the landing from above, and the images' include the smearing's entropy.", "steps": [{"minimum_eV": 0.0, "height_A": 2.09, "nearest_neighbours_A": {"N": [2.33], "B": [2.63, 2.63]}}, {"hop": "not climbed, as it looked far lower than the highest"}, {"minimum_eV": 0.37, "height_A": 1.68, "nearest_neighbours_A": {"N": [2.0, 2.41], "B": [2.09, 2.41]}}, {"hop": "climbed", "top_eV": 2.78, "images_height_A": [1.68, 1.69, 1.72, 1.68, 0.21, -1.32, -1.51, -2.05, -2.12], "images_eV": [0.37, 0.46, 0.72, 1.06, 2.78, 1.0, 1.06, 0.28, 0.13], "images_cell_moment_muB": [3.0, 3.0, 3.0, 3.0, 1.0, 1.0, 3.0, 5.0, 5.0], "its_dips_relaxed": [{"minimum_eV": 0.36, "height_A": -1.68, "nearest_neighbours_A": {"N": [2.0, 2.41], "B": [2.09, 2.41]}}]}, {"minimum_eV": 0.13, "height_A": -2.12, "nearest_neighbours_A": {"N": [2.32], "B": [2.47]}}, {"hop": "climbed", "top_eV": 0.46, "images_height_A": [-2.12, -2.21, -2.15, -2.11, -1.78], "images_eV": [0.13, 0.21, 0.46, 0.2, 0.1], "images_cell_moment_muB": [5.0, 5.0, 5.0, 5.0, 3.0]}, {"minimum_eV": 0.1, "height_A": -1.78, "nearest_neighbours_A": {"N": [2.3, 2.3], "B": [2.35, 2.35, 2.39]}}], "crosses_this_far_from_the_axis_A": 0.6, "higher_paths_tops_eV": [2.82]}, "structures": {"about": "Cartesian positions in Å, from r²SCAN+rVV10, of the guest and of 24 of the sheet's atoms about its way.", "cell": [[13.252, 0.0, 0.0], [0.0, 19.331, 0.0], [0.0, 0.0, 14.0]], "empty": ["N 2.84 1.18 1.08", "B 0.93 -3.14 0.40", "B 1.44 0.83 1.02", "B 1.44 -0.83 1.02", "N 0.45 -1.79 0.70", "B 3.67 0.00 1.03", "N 2.84 -1.18 1.08", "N 2.35 -3.44 0.35", "B 3.33 -2.42 0.64", "B -0.96 -1.41 0.66", "N -3.78 -1.18 1.08", "B -3.30 -2.42 0.64", "N -1.87 -2.55 0.48", "B -2.95 0.00 1.03", "N -1.51 0.00 0.80", "N -3.78 1.18 1.08", "B -3.30 2.42 0.64", "N 0.00 -4.20 0.11", "B -1.41 -3.88 0.17", "N -1.87 2.55 0.48", "B -1.41 3.88 0.17", "N 0.45 1.79 0.70", "B -0.96 1.41 0.66", "B 0.93 3.14 0.40"], "landing_from_above": ["Nb -0.29 -0.01 2.87", "N 2.85 1.17 1.14", "B 0.94 -3.14 0.34", "B 1.43 0.82 1.07", "B 1.43 -0.83 1.06", "N 0.45 -1.79 0.63", "B 3.67 0.00 1.07", "N 2.85 -1.18 1.12", "N 2.36 -3.43 0.31", "B 3.32 -2.41 0.64", "B -0.96 -1.44 0.65", "N -3.78 -1.18 1.12", "B -3.30 -2.42 0.64", "N -1.88 -2.55 0.44", "B -2.96 0.00 1.09", "N -1.49 0.00 0.87", "N -3.78 1.18 1.14", "B -3.30 2.42 0.67", "N 0.00 -4.19 0.04", "B -1.41 -3.89 0.12", "N -1.88 2.56 0.47", "B -1.41 3.89 0.16", "N 0.45 1.79 0.66", "B -0.96 1.44 0.67", "B 0.94 3.14 0.37"], "landing_from_below": ["Nb 2.26 0.00 -0.90", "N 2.85 1.15 1.02", "B 0.92 -3.13 0.39", "B 1.41 0.79 1.15", "B 1.41 -0.80 1.14", "N 0.43 -1.80 0.72", "B 3.72 0.00 1.00", "N 2.85 -1.15 1.01", "N 2.35 -3.43 0.32", "B 3.33 -2.41 0.57", "B -0.97 -1.41 0.67", "N -3.78 -1.18 1.09", "B -3.30 -2.42 0.64", "N -1.88 -2.55 0.46", "B -2.95 0.00 1.05", "N -1.51 0.00 0.82", "N -3.78 1.18 1.11", "B -3.30 2.42 0.66", "N 0.00 -4.19 0.08", "B -1.41 -3.88 0.15", "N -1.88 2.55 0.48", "B -1.41 3.88 0.18", "N 0.43 1.80 0.74", "B -0.97 1.41 0.69", "B 0.92 3.13 0.41"], "top_of_the_path": ["Nb -0.39 -0.39 0.48", "N 2.83 0.99 0.76", "B 1.02 -3.14 -0.86", "B 1.43 0.68 0.65", "B 1.50 -0.68 -0.51", "N 0.52 -1.79 -0.97", "B 3.70 0.01 0.15", "N 2.92 -0.95 -0.57", "N 2.44 -3.38 -0.75", "B 3.40 -2.29 -0.59", "B -0.91 -1.53 -1.14", "N -3.63 -1.15 0.60", "B -3.22 -2.31 -0.16", "N -1.87 -2.54 -0.75", "B -2.99 0.02 1.31", "N -1.66 0.26 1.82", "N -3.90 1.13 1.44", "B -3.40 2.46 1.43", "N 0.04 -4.20 -0.88", "B -1.38 -3.91 -0.80", "N -1.97 2.73 1.52", "B -1.47 4.01 1.12", "N 0.36 1.72 1.16", "B -1.09 1.60 1.60", "B 0.87 3.10 0.97"]}, "run_times": ["relaxation with r²SCAN+rVV10 in our DFT code (2 atoms): 4 s on 8 vCPUs (AMD EPYC).", "starting structures, relaxed by the learned potential PET-MAD-S 1.6 (96 atoms): 117 s on 4 vCPUs (AMD EPYC).", "relaxation with r²SCAN+rVV10 in our DFT code (96 atoms): 33 s on 16 vCPUs (AMD EPYC).", "r²SCAN+rVV10 relaxations in our DFT code, with searches for lower electronic states, 13 runs (96 to 97 atoms): 25 to 1,444 s each on 16 vCPUs (AMD EPYC, AMD EPYC 9755, Intel Xeon, Intel Xeon 6975P-C).", "a search for resting places and paths, by the learned potential PET-MAD-S 1.6 (97 atoms): 1,216 s on 8 vCPUs (Intel Xeon).", "r²SCAN+rVV10 climbing elastic band in our DFT code, with a search for lower electronic states at its top, 3 runs (97 atoms): 1,380 to 2,296 s each on 16 vCPUs (Intel Xeon).", "single points in our DFT code, with searches for lower electronic states, by r²SCAN+rVV10, rev-vdW-DF2, RPBE, 5 runs (1 to 97 atoms): 63 to 710 s each on 16 vCPUs (AMD EPYC, Intel Xeon).", "HSE06+rVV10 single point in our DFT code, started from r²SCAN+rVV10's, with searches for lower electronic states, 3 runs (97 atoms): 24 to 38 s each on one H100.", "single points in our DFT code, with searches for lower electronic states, by r²SCAN+rVV10 (96 atoms): 304 s on 16 vCPUs (Intel Xeon).", "HSE06+rVV10 single point in our DFT code, started from r²SCAN+rVV10's, with searches for lower electronic states, 2 runs (1 to 96 atoms): 18 to 27 s each on one H200.", "r²SCAN+rVV10 relaxation of the solid metal in our DFT code (1 atoms): 13 s on 8 vCPUs (AMD EPYC)."]}